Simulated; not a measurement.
{"formula": "ZrS2", "space_group": "P-3m1", "property": "point defect", "of": {"defect": "P on S's site"}, "method": {"name": "r²SCAN+rVV10 supercell at one k-point, searched from several starting structures in PBEsol, corrected for its size, and set against HSE06's band edges", "program": "VASP 6.6.1, with our DFT code for the band edges and the permittivity, and pydefect 0.10.1 for the correction", "known_error": "Twenty-four acceptors' levels were 0.26 eV from measured ones on average, and mostly too deep; formation energies were 0.5 eV off for Schottky and Frenkel pairs, nearly all in halides, and a like calculation of neutral oxygen vacancies was 0.8 eV off."}, "notes": ["Charges from +3 to −1 were calculated, in a supercell of 54 atoms whose images lie 11.0 Å apart. There, at one mean-value k-point, away from Γ, VASP relaxed 17 defect structures with PBEsol, and then, with r²SCAN+rVV10, the best at each charge that the defect held. A relaxation stops, often at its first step in the second functional, once it is predicted to gain under 4 meV more in the first or 8 meV in the second, and that gain is counted. One that runs out of steps may have up to 50 meV left. The size correction (after Kumagai and Oba) uses a static permittivity of 6 to 43 by axis.", "The remaining notes are on the crystal's structure and ground state.", "A crystal with this formula and space group has been made, but this one began from another, predicted structure, and needn't have the same arrangement of atoms.", "The gap in r²SCAN+rVV10 is typically 20 to 30% too narrow, by our tests."], "caution": "Some of these results are doubtful; see the notes after them.", "structure": {"cell": {"a": 3.674, "c": 5.862}, "sites": [["Zr", "1a", 0, 0, 0], ["S", "2d", "1/3", "2/3", 0.2461]], "relaxed_in": "r²SCAN+rVV10", "starting_structure": "a guess, made by putting other elements into another crystal's structure, and relaxing or resizing it with learned potentials"}, "values": {"host_band_gap_eV": 1.68, "stable_charges": [3, -1], "transition_levels": [{"charges": "+3/-1", "above_valence_band_eV": 1.0, "below_conduction_band_eV": 0.67}], "formation_energy_with_fermi_level_at_valence_band_top_eV": {"+3": -1.4, "0": 2.04, "-1": 2.61}, "formation_energy_with_fermi_level_in_mid_gap_eV": 1.11, "growth_for_these_energies": {"favours_the_defect": "most", "chemical_potentials_from_elements_at_0_K_eV": {"P": 0.0, "S": -0.87}, "in_equilibrium_with": ["solid ZrPS from Alexandria"]}, "capture_of_a_carrier": {"charge_before": 0, "captures": "electron", "zero_phonon_line_eV": 1.11, "relaxation_energy_eV": 0.46, "mean_phonon_energy_meV": 30, "huang_rhys_factor": 15.2, "classical_barrier_to_nonradiative_capture_eV": 0.23, "emission_peak_if_radiative_eV": 0.65, "emission_width_at_300_K_eV": 0.38}}, "ground_state": {"method": "r²SCAN+rVV10", "program": "our DFT code", "energy_above_hull_meV_per_atom": 0, "magnetic_order": "none"}, "notes_on_the_results": {"notes": ["Aligned by the mean electrostatic potential, HSE06's valence-band top lies 0.31 eV below r²SCAN+rVV10's, and its conduction-band bottom 0.20 eV above r²SCAN+rVV10's, whose gap is 1.17 eV with the supercell's settings. Unless it is said below, a deep level stays put while those edges move, so its depth changes by that edge's shift.", "The level (+3/−1) takes more than one electron at once (negative U), and there the charge +2 lies 0.50 eV higher by a hydrogen-like estimate, +1 lies 1.09 eV higher by a hydrogen-like estimate and 0 lies 0.44 eV higher.", "At a charge of −1, it has 3 Zr at 2.54 Å, where S had 3 Zr at 2.57 Å. At a charge of +3, it has 2 S at 2.16 to 2.19 Å, where S had 3 Zr at 2.57 Å (of which 3 Zr are now 2.78 to 3.77 Å away), and lies 2.1 Å off the site, and one Zr atom has moved 2.6 Å away from the defect's site.", "At a charge of 0 the defect can capture an electron from the conduction-band bottom, which frees 1.11 eV. The atoms then move, by 2.1 amu^½ Å in mass-weighted distance, and give 0.46 eV to phonons, so the emission peaks at 0.65 eV. Of that relaxation, 0.18 eV is the correction for the cell's size, mostly for the ions' polarisation beyond it. The motion and its forces are only those within the cell. By the forces that set off that motion, the phonons' mean energy is 30 meV, and so the Huang–Rhys factor is 15. That makes the band 0.28 eV wide at half its height in the cold, and 0.38 eV at 300 K. The two states' parabolas cross 0.23 eV up, which is the classical barrier to capture without light. Any error in HSE06's gap passes into these energies. This capture is at the level (0/−1), 0.57 eV above the valence-band top and 1.11 eV below the conduction-band bottom. That isn't among the levels above, since the state at a charge of 0 misses being stable by 0.44 eV where it comes nearest. In that state, with one unpaired electron and 46% of the atoms' spin on one P, it has 3 Zr at 2.61 Å, where S had 3 Zr at 2.57 Å. Stiff modes rule the phonons' mean energy, so the Huang–Rhys factor is a lower bound. In our tests in GaN, this method's emission peaks were 0.15 to 0.9 eV too low.", "With the Fermi level less than 0.47 eV above the valence-band top its energy is below zero, so it would form until it had pushed the Fermi level back.", "At a charge of +3 it has moved so far that it is really an interstitial beside a vacancy. Only the nearest neighbours are listed, so longer bonds may be left out.", "The remaining notes are on the crystal's structure and ground state.", "The crystal's relaxation began in space group P-3m1 with 9 atoms in the primitive cell, and ended within 0.03 Å of a smaller cell in that group."]}, "run_times": {"this_property": ["Our DFT code, r²SCAN single point, 2 runs (3 atoms): 3 s (144 k-points) and 4 s (700 k-points) on 4 vCPUs (AMD EPYC).", "Our DFT code, r²SCAN single point with band energies, 2 runs (3 atoms, 144 k-points): 4 s (bands at 41 k-points) and 6 s (bands at 127 k-points) on 4 vCPUs (AMD EPYC).", "Our DFT code, HSE06 single point with band energies (3 atoms, 288 k-points, bands at 3 k-points): 15 s on 16 vCPUs (Intel Xeon).", "Our DFT code, r²SCAN single point with band energies (3 atoms, 288 k-points, bands at 4 k-points): 4 s on 4 vCPUs (Intel Xeon).", "Our DFT code, r²SCAN DFPT Γ-point phonons, permittivity and Born charges with their ground state (3 atoms, 288 k-points, further k-points of its own for the field's response): 17 s on 4 vCPUs (Intel Xeon).", "pydefect, finite-size charge corrections, 22 runs: 2 to 4 s each on 4 vCPUs, summing to 54 s.", "Its runs, timed or not, include those on the perfect crystal, and any on an element, but not those behind its hull of competing phases."]}}